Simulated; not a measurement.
{"formula": "K2TeO3", "space_group": "P-3", "property": "point defect", "of": {"defect": "Te vacancy"}, "method": {"name": "r²SCAN supercell at one k-point, searched from several starting structures in PBEsol, corrected for its size, and set against HSE06's band edges", "program": "VASP 6.6.1, with our DFT code for the band edges and the permittivity, and pydefect 0.10.1 for the correction"}, "notes": ["Charges from +2 to −4 were calculated, in a supercell of 72 atoms whose images lie 10.9 Å apart. There, at one mean-value k-point, away from Γ, VASP relaxed 41 defect structures with PBEsol, and then, with r²SCAN, the best at each charge that the defect held. A relaxation stops, often at its first step in the second functional, once it is predicted to gain under 4 meV more in the first or 8 meV in the second, and that gain is counted. One that runs out of steps may have up to 50 meV left. The size correction (after Kumagai and Oba) uses a static permittivity of 5.6 to 7.1 by axis.", "The remaining notes are on the crystal's structure and ground state.", "The gap in r²SCAN is typically 20 to 30% too narrow, by our tests."], "caution": "Some of these results are doubtful; see the notes after them.", "values": {"stable_charges": null, "transition_levels": null, "formation_energy_with_fermi_level_at_valence_band_top_eV": null, "formation_energy_with_fermi_level_in_mid_gap_eV": null}, "structure": {"cell": {"a": 6.293, "c": 7.045}, "sites": [["K", "1a", 0, 0, 0], ["K", "1b", 0, 0, 0.5], ["K", "2d", "1/3", "2/3", 0.1211], ["Te", "2d", "1/3", "2/3", 0.6419], ["O", "6g", 0.1058, 0.3792, 0.7635]], "relaxed_in": "r²SCAN", "starting_structure": "a measured one from the Crystallography Open Database"}, "ground_state": {"method": "r²SCAN", "program": "our DFT code", "energy_above_hull_meV_per_atom": 0, "magnetic_order": "none"}, "notes_on_the_results": {"notes": ["The band edges are HSE06's, by our DFT code, 4.8 eV apart. Aligned by the mean electrostatic potential, HSE06's valence-band top lies 0.59 eV below r²SCAN's, and its conduction-band bottom 0.28 eV above r²SCAN's, whose gap is 3.89 eV with the supercell's settings. These values leave out spin–orbit coupling, which hardly changes the ground state's gap. Unless it is said below, a deep level stays put while those edges move, so its depth changes by that edge's shift.", "The defect's levels aren't settled, since at a charge of +2 a run didn't finish or didn't settle, and at a charge of 0 the whole cell rearranged. Started from the same rearrangement, the perfect supercell gains nothing that matters in PBEsol, so the rearrangement is the defect's own, and reaches too far for this cell.", "The study goes on without counting those runs of the defect, so none of the numbers below is settled. As the Fermi level rises through the gap, the defect's charge goes from +1 to 0, then −1, then −3, then −4. (+1/0) lies 2.10 eV above the valence-band top and 2.66 eV below the conduction-band bottom. (0/−1) lies 2.75 eV above the valence-band top and 2.01 eV below the conduction-band bottom. (−1/−3) isn't settled: it comes out 3.35 eV above the valence-band top and 1.41 eV below the conduction-band bottom, but would move towards the trapped hole's level by as much as that one is too deep, divided by its change of charge. The crossing (−1/−4) doesn't depend on that, and lies 3.76 eV above the valence-band top. (−3/−4) lies 4.57 eV above the valence-band top and 0.18 eV below the conduction-band bottom: its hole traps itself on a pair of O that were 4.05 Å apart. That comes from the closed shell's own orbital, counted from the band edge, which avoids the self-interaction that spreads such a carrier. This level moves with that edge, so HSE06's shift is no part of its depth. In our tests a carrier that spreads this far over its neighbours came out 0.2 to 0.3 eV too deep in a cell of the usual size.", "At a charge of −4, one K atom nearby moves 3.1 Å, into the empty site, and then has 3 O at 2.52 Å. At a charge of −1, with one unpaired electron, one K atom nearby moves 3.2 Å, into the empty site, and then has 3 O at 2.55 Å. At a charge of 0, one O atom nearby moves 2.1 Å, and then has 1 Te at 1.82 Å and 1 K at 2.67 Å, while one other O atom moves 1.1 Å, and two O have formed a bond of 1.50 Å. At a charge of +1, with one unpaired electron and 99% of the atoms' spin on three O, one O atom nearby moves 1.7 Å, into the empty site, and then has 2 O at 1.34 to 1.39 Å. At a charge of −3 the defect has the trapped hole. It is shared by two O, which close from 4.05 to 3.88 Å and hold 29% of its orbital each. Farther out, one K at 5.20 Å moves most, by 0.63 Å.", "Formation energy, not settled: 3.20 eV with the Fermi level in mid-gap (1.10 eV at the valence-band top and −1.81 eV at the conduction-band bottom), under the conditions of growth that favour the defect most, with a chemical potential, counted from the element at 0 K, of −2.51 eV for Te, in equilibrium with solid K₄TeO₅ from OQMD and solid K₂TeO₄ from our own calculations. Under the conditions that favour it least, it costs 2.51 eV more. Where the energy is below zero, the defect would form until it had moved the Fermi level.", "At a charge of +1 the defect can capture an electron from the conduction-band bottom, which frees 2.66 eV. Its luminescence isn't settled, since its levels aren't, so these numbers are only for information. The atoms then rearrange, by 18.9 amu^½ Å in mass-weighted distance, and give 1.28 eV to phonons, so the emission peaks at 1.38 eV. Of that relaxation, 0.38 eV is the correction for the cell's size, mostly for the ions' polarisation beyond it. The motion and its forces are only those within the cell. An atom moves by 1.5 Å or more, so that distance is too long if a like site lies nearer. By the forces that set off that motion, the phonons' mean energy is 81 meV, and so the Huang–Rhys factor is 16. That makes the band 0.76 eV wide at half its height in the cold, and 0.79 eV at 300 K. The two states' parabolas cross 0.37 eV up, which is the classical barrier to capture without light. Any error in HSE06's gap passes into these energies.", "At a charge of +2 and 0 at least one starting structure didn't settle, or rearranged the whole cell, and is left out. At a charge of −2 or above, the vacancy's holes can bond the anions around it in many ways. So further starting structures brought those anions together, or moved one towards the empty site. The most promising new structures, if any, were also relaxed in r²SCAN, and count where it finds them clearly lower. A still lower one isn't ruled out. The spin isn't settled, since with three unpaired electrons the charge of −1 lies only about 0.01 eV higher than with one.", "These further numbers aren't settled. Another state at a charge of 0 isn't counted, since the whole cell rearranged. If it is counted, then by r²SCAN's own states, at +2, +1, 0, −1, −2, −3 and −4, without the trapped one, (+1/0) lies 1.76 eV above the valence-band top, and (0/−1) lies 1.66 eV below the conduction-band bottom. The formation energy in mid-gap is then 2.86 eV, under the conditions of growth that favour the defect most.", "Each charge's spin was chosen at a k-point that splits degenerate levels, and in PBEsol unless another came close there, so a higher one may be the true one. At a charge of −4 and −1 it has in effect become K on Te's site beside a vacancy of K. No barrier to that change was calculated, so a plain vacancy may persist, with other levels. Only the nearest neighbours are listed, so longer bonds may be left out.", "Another form of this crystal is 3 meV per atom lower, so this one may be unstable to a distortion that this supercell can't hold."], "on_the_method": {"known_error": "This sort of defect wasn't checked systematically, but donors' levels deeper than 0.1 eV were 0.4 eV from measured ones on average, and anion vacancies' 0.6 eV; formation energies were 0.5 eV off for Schottky and Frenkel pairs, nearly all in halides, and a like calculation of neutral oxygen vacancies was 0.8 eV off."}}, "run_times": {"this_property": ["Our DFT code, r²SCAN single point (12 atoms, 4×4×4 k-mesh): 8 s on 4 vCPUs (AMD EPYC).", "Our DFT code, HSE06 single point with band energies (12 atoms, 3×3×3 k-mesh, bands at 3 k-points): 43 s on 16 vCPUs (AMD EPYC).", "Our DFT code, r²SCAN single point with band energies (12 atoms, 81 k-points, bands at 4 k-points): 9 s on 4 vCPUs (AMD EPYC).", "Our DFT code, r²SCAN DFPT Γ-point phonons, permittivity and Born charges with their ground state (12 atoms, 4×4×4 k-mesh, further k-points of its own for the field's response): 24 s on 16 vCPUs (AMD EPYC).", "pydefect, finite-size charge corrections, 43 runs: 2 to 4 s each on 4 vCPUs, summing to 98 s.", "Its runs, timed or not, include those on the perfect crystal, and any on an element, but not those behind its hull of competing phases."]}}